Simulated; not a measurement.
{"formula": "Au5SnSi", "space_group": "P4/mmm", "property": "orbital make-up of the electronic states", "method": {"name": "r²SCAN, with Löwdin's projections of the states", "program": "our DFT code", "known_error": "In our tests on 61 crystals, our DFT code and VASP agreed within 0.05 eV on a centre and 1 point on a share nine times in ten, but another choice of orbitals often changes a share by 10 to 60% of itself, and typically moves a centre by 0.1 eV, or by 0.3 for an early metal's d and 0.7 for a metal's p."}, "notes": ["Our DFT code projects the states on free atoms' orbitals, made orthogonal by Löwdin's method, and our own script averages over energy, so counts and shares are approximate.", "A shell's centre is the mean energy of the middle 80% of its filled states, over all its element's atoms, and its marks are the means around their 10% and 90% points. Its count includes its share of the bonds, so a formally empty shell has one too.", "Energies are from the Fermi level, and states are counted down to −12 eV, or −17 for Sn 5s, Sn 5p and Si 3p. A shell may have gaps between its marks, so its centre is a mean and needn't be a level. Weight in a distant band can pull a mark far out, and the centre too.", "Densities of states are of both spins, and are converged to about 5%, except beside narrow peaks and in dips. Those at the Fermi level are averaged over about 0.1 eV, so beside a steep edge they take in its tail.", "The rest of the states lies in shells that aren't named, such as most elements' outer s, or in no orbital, as between the atoms. Most metals' empty p shells aren't projected on, so their neighbours' counts and shares take in part of that weight.", "These states are calculated without spin–orbit coupling, which would split Au 5d and Sn 5p."], "structure": {"cell": {"a": 4.296, "c": 7.026}, "sites": [["Au", "1a", 0, 0, 0], ["Au", "4i", 0, 0.5, 0.2969], ["Sn", "1c", 0.5, 0.5, 0], ["Si", "1b", 0, 0, 0.5]], "relaxed_in": "r²SCAN", "starting_structure": "a calculated one from the Alexandria database"}, "values": {"filled_shells": {"Au 5d": {"electrons_per_atom": 9.7, "centre_eV": -4.91, "lower_mark_eV": -6.7, "upper_mark_eV": -3.1}, "Sn 5s": {"electrons_per_atom": 1.7, "centre_eV": -7.19, "lower_mark_eV": -9.8, "upper_mark_eV": -1.1}, "Sn 5p": {"electrons_per_atom": 2.9, "centre_eV": -3.98, "lower_mark_eV": -7.3, "upper_mark_eV": -0.6}, "Si 3p": {"electrons_per_atom": 3.1, "centre_eV": -4.89, "lower_mark_eV": -7.7, "upper_mark_eV": -0.9}}, "states_at_the_fermi_level_per_eV_per_atom": 0.33, "mean_states_per_eV_per_atom_in_ranges_from_the_fermi_level": {"−1.5 to 0 eV": 0.37, "−0.3 to 0 eV": 0.35, "0 to 0.3 eV": 0.32, "0 to 1.5 eV": 0.3}, "shares_at_the_fermi_level_percent": {"Au 5d": 22, "Sn 5p": 19, "Si 3p": 16, "Sn 5s": 9, "the rest": 34}, "states_at_the_fermi_level_per_eV_per_atom_of_its_element": {"Au 5d": 0.1, "Sn 5s": 0.21, "Sn 5p": 0.43, "Si 3p": 0.36}}, "ground_state": {"method": "r²SCAN", "program": "our DFT code", "energy_above_hull_meV_per_atom": 71, "magnetic_order": "none"}, "notes_on_the_results": {"notes": ["Within 1.5 eV of the Fermi level the density of states, per eV and atom and averaged over about 0.1 eV, is highest (0.42) at −1.35 eV. Within 1.5 eV of the Fermi level it is lowest (0.22) at +0.65 eV."]}, "run_times": {"this_property": ["Our DFT code, r²SCAN single point with density of states (7 atoms, 320 k-points, 2,250-point k-mesh for the density of states): 33 s on 4 vCPUs (AMD EPYC)."]}}